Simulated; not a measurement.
{"formula": "Ta4Ir", "space_group": "I4/m", "property": "Mössbauer parameters", "of": {"nucleus": "193Ir"}, "method": {"name": "r²SCAN", "program": "dft", "known_error": "These runs use's own PAW data, which differ from the ground state's."}, "notes": ["Spin–orbit coupling is left out, which can move the gradients at and beside Ta and Ir. In our tests it moved some heavy elements' by next to nothing, and Bi's in Bi₂Se₃ by over half."], "values": {"sites": {"Ir": {"isomer_shift_mm_per_s": 1.31, "quadrupole_splitting_mm_per_s": 3.4, "Vzz_1e21_V_per_m2": 22.1, "asymmetry": 0, "Vzz_axis": "along c"}}}, "structure": {"cell": {"a": 7.172, "c": 3.325}, "sites": [["Ta", "8h", 0.2022, 0.4009, 0], ["Ir", "2a", 0, 0, 0]], "relaxed_in": "r²SCAN", "starting_structure": "a calculated one from the Alexandria database"}, "ground_state": {"method": "r²SCAN", "program": "dft", "energy_above_hull_meV_per_atom": 94, "magnetic_order": "none"}, "notes_on_the_results": {"notes": ["The parameters are for atoms at rest. Velocities are for the γ ray of 73 keV. The splitting has the sign of eQVzz, for the ground level's tabulated quadrupole moment Q of +751 mb (Stone, IAEA, INDC(NDS)-0833, 2021).", "By Löwdin's projections in the DFT code, Ir's d orbitals hold 7.85 electrons, and dxy + dx²−y² − (dxz + dyz)/2 − dz² is −0.10, with z along the axis of Vzz. These counts move charge from anions to cations, so they compare only between sites with like neighbours, and to about 0.03 electron. A positive imbalance makes Vzz more positive, but uneven p orbitals, which aren't counted, often outweigh it.", "The isomer shift is against Ir metal, from the density at the nucleus by a straight line that is fitted to the measured shifts of 7 sites. So few sites make the known error itself unsure, and five of them are complex ions, which we calculated in salts of our own choice."]}, "run_times": {"this_property": ["r²SCAN single point with electric field gradients (5 atoms, 5,184 k-points): 44 s on 4 vCPUs (Intel Xeon).", "r²SCAN single point with electric field gradients on a coarser k-mesh as a check (5 atoms, 2,187 k-points): 46 s on 4 vCPUs (Intel Xeon).", "r²SCAN single point (5 atoms, 1,029 k-points): 32 s on 4 vCPUs (Intel Xeon).", "Together these used 8.1 vCPU-minutes."]}}